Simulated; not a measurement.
{"material": "amorphous Si₆₀La₃₀P₁₀ oxide", "family": "silicate glasses and oxynitrides", "design": {"base": "Si", "second": "P", "second_percent": 10, "third": "La", "third_percent": 30, "fourth": null, "fourth_percent": 0, "nitrogen": 0}, "nominal_atomic_percent": {"La": 10.34, "O": 65.52, "P": 3.45, "Si": 20.69}, "method": "One cell of this glass, which learned potentials quenched from the melt and DFT then relaxed. One cell's values scatter about the glass's. Springs kept the hot anions from pairing. So fast a quench leaves more disorder than a real glass has, and the composition may really crystallise or unmix. VASP then calculated the cells in r²SCAN+rVV10 at one k-point, without spin. A cell counts as relaxed if no force is over 0.15 eV/Å. A learned potential proposes how the ions follow a strain or a field, and directions in which it slides are pinned. That can leave one cell's modulus a fifth too high. The moduli are Voigt's averages, an upper bound. Neighbours are counted within 1.32 times the cation's usual distance to its three nearest anions, and their means are over the cations. The mean bond length averages each kind of bond's median. The formation energy is from the elements' crystals and molecules, whose runs had their own cutoff and k-meshes, with no correction. The electrons' responses are plain r²SCAN's. The spectrum is of independent electrons on a finer mesh, with the empty bands raised by HSE06's shift. Tauc's line is fitted where α is 30,000 to 200,000 per cm, and no gap is given where it ends well below the cells' lowest transitions. The index is at 633 nm, from ε∞ in a finite field, with that spectrum's dispersion.", "check_against_measurements": {"summary": "Against measurements on dense films and bulk glasses of oxides and oxynitrides, this method's mean error, and its root-mean-square error in a change, were: density 1% low and 5% (45 cases); Young's modulus 18% low and 21% (29 cases); index 1% high and 3% (34 cases); dielectric constant κ 3% low and 37% (76 cases); Tauc gap 13% low and 23% (31 cases, and 1 with no value). Over amorphous materials of all sorts, they were 1% high and 2% for 50 bond lengths, and 1% high and 13% for 53 coordination numbers. No formation energy or thermal conductivity was compared.", "properties": {"density": {"bar": "met", "least_change_taken_as_resolved": "12%"}, "Young's modulus": {"bar": "missed, with an error in a change of 21% (23% among films), against a bar of 11% and 64% for predicting no change", "least_change_taken_as_resolved": "26%"}, "refractive index": {"bar": "missed, with an error in a change of 4.1% among films, against a bar of 3.5% and 19% for predicting no change", "least_change_taken_as_resolved": "7%"}, "dielectric constant κ": {"bar": "missed, with an error in a change of 37% (45% among films), against a bar of 15% and 90% for predicting no change", "least_change_taken_as_resolved": "57%"}, "Tauc gap": {"bar": "missed, with an error in a change of 23%, against a bar of 9% and 39% for predicting no change", "least_change_taken_as_resolved": "26%"}, "mean bond length": {"bar": "missed, with an error in a change of 2.7% among films, against a bar of 2% and 22% for predicting no change", "least_change_taken_as_resolved": "4%"}, "mean coordination number": {"bar": "missed, with an error in a change of 13% (15% among films), against a bar of 10% and 69% for predicting no change", "least_change_taken_as_resolved": "17%"}}}, "known_limit": "In the comparison with measurements, five of nine films with much La or Zr had a calculated κ of 1.6 to 1.8 times the measured one, though two of LaLuO₃ had a third too little. So a rise in κ that comes from adding either may not be real.", "atoms_in_the_cell": {"La": 11, "O": 66, "P": 3, "Si": 21}, "density_g_per_cm3": 3.72, "youngs_modulus_gpa": 71.693, "mean_coordination": 5.0, "mean_bond_length_angstrom": 2.021, "formation_energy_ev_per_atom": -3.189, "static_dielectric_constant": 8.466, "refractive_index": 1.672, "tauc_gap_ev": 6.845, "bulk_modulus_gpa": 57.994, "shear_modulus_gpa": 27.703, "electronic_dielectric_constant": 2.757, "hse06_gap_between_levels_at_gamma_ev": 6.019, "failures": [], "structure_from_the_learned_potential": {"cubic_cell_side_angstrom": 11.337, "positions_angstrom": {"La": [[0.652, 0.993, 9.823], [3.91, 10.041, 9.256], [7.053, 9.572, 6.135], [3.587, 2.77, 10.301], [8.922, 5.715, 7.911], [3.956, 9.538, 1.773], [10.888, 6.572, 1.806], [0.198, 8.184, 8.778], [2.134, 2.459, 3.11], [8.148, 3.095, 11.258], [10.075, 3.57, 4.68]], "O": [[0.415, 4.859, 0.198], [3.879, 4.357, 6.754], [0.729, 2.036, 4.978], [5.005, 1.743, 0.8], [4.253, 11.012, 4.184], [2.324, 8.575, 7.696], [11.231, 8.483, 4.811], [3.163, 8.903, 5.165], [4.113, 3.933, 1.618], [7.421, 0.955, 0.195], [10.487, 2.562, 11.208], [7.137, 5.917, 10.229], [5.534, 2.759, 5.855], [6.534, 0.606, 4.923], [6.008, 11.269, 2.316], [5.831, 5.442, 8.125], [1.135, 1.504, 7.65], [4.592, 10.414, 6.801], [4.933, 2.107, 3.304], [7.611, 1.856, 7.072], [8.597, 5.196, 5.573], [4.086, 6.935, 6.69], [2.165, 11.239, 5.79], [2.106, 0.104, 2.489], [4.72, 5.997, 3.133], [1.924, 6.472, 10.093], [7.988, 2.702, 4.545], [2.971, 0.656, 9.903], [11.051, 6.0, 4.339], [2.976, 6.286, 1.159], [5.453, 8.488, 3.023], [6.503, 8.939, 8.877], [10.794, 10.45, 8.86], [3.796, 8.246, 11.015], [11.02, 10.579, 3.403], [1.387, 9.074, 1.712], [6.815, 3.506, 1.818], [1.61, 9.667, 10.274], [11.075, 8.104, 11.2], [4.381, 5.729, 10.287], [9.929, 3.22, 6.972], [8.339, 3.639, 8.938], [1.664, 3.838, 9.488], [1.639, 2.514, 0.726], [5.848, 3.639, 10.205], [4.352, 2.224, 8.023], [3.103, 2.245, 5.809], [8.903, 5.954, 0.769], [6.354, 6.721, 1.261], [2.314, 4.779, 3.248], [8.884, 7.998, 8.898], [0.079, 10.816, 0.739], [8.391, 10.281, 9.847], [11.007, 5.757, 9.128], [5.935, 5.4, 5.533], [9.88, 8.346, 2.566], [9.391, 1.256, 8.868], [8.748, 9.657, 4.613], [5.196, 10.588, 11.335], [8.631, 10.587, 7.249], [7.265, 6.658, 3.723], [11.151, 3.495, 2.368], [7.703, 8.285, 11.077], [1.618, 6.894, 5.691], [7.463, 7.307, 6.381], [10.695, 6.955, 6.695]], "P": [[0.083, 7.049, 5.368], [4.239, 2.838, 6.685], [7.822, 8.847, 9.616]], "Si": [[0.892, 5.143, 9.96], [7.364, 6.158, 5.259], [5.484, 0.603, 3.69], [0.22, 3.307, 0.805], [7.611, 6.719, 0.254], [1.618, 1.397, 6.17], [0.783, 10.605, 2.241], [10.059, 9.288, 3.84], [9.292, 10.964, 8.621], [2.79, 7.851, 6.351], [5.792, 5.147, 9.729], [3.501, 5.3, 2.354], [6.036, 0.422, 0.699], [5.373, 2.927, 1.904], [3.297, 6.738, 10.95], [0.671, 9.35, 0.188], [4.956, 5.598, 6.769], [5.971, 6.996, 2.814], [3.554, 10.438, 5.585], [7.024, 2.052, 5.593], [8.862, 2.502, 7.917]]}}, "structure_relaxed_by_dft": {"cubic_cell_side_angstrom": 11.339, "positions_angstrom": {"La": [[0.644, 0.976, 9.83], [3.915, 10.062, 9.24], [7.06, 9.565, 6.147], [3.603, 2.78, 10.33], [8.922, 5.722, 7.902], [3.959, 9.574, 1.729], [10.861, 6.5, 1.832], [0.212, 8.175, 8.804], [2.183, 2.483, 3.128], [8.169, 3.114, 11.284], [10.079, 3.566, 4.69]], "O": [[0.433, 4.87, 0.184], [3.856, 4.353, 6.715], [0.73, 2.042, 4.958], [5.03, 1.757, 0.811], [4.258, 11.003, 4.174], [2.332, 8.572, 7.703], [11.266, 8.479, 4.835], [3.176, 8.886, 5.166], [4.121, 3.941, 1.625], [7.452, 0.972, 0.194], [10.514, 2.561, 11.204], [7.127, 5.938, 10.196], [5.508, 2.739, 5.863], [6.531, 0.603, 4.94], [6.028, 11.288, 2.317], [5.841, 5.381, 8.095], [1.109, 1.452, 7.636], [4.575, 10.433, 6.799], [4.935, 2.11, 3.313], [7.58, 1.891, 7.115], [8.612, 5.235, 5.556], [4.107, 6.929, 6.697], [2.141, 11.216, 5.748], [2.109, 0.141, 2.488], [4.697, 6.018, 3.131], [1.936, 6.473, 10.057], [7.978, 2.712, 4.579], [2.964, 0.671, 9.93], [11.067, 6.0, 4.361], [2.994, 6.295, 1.119], [5.43, 8.507, 2.982], [6.508, 8.944, 8.887], [10.791, 10.443, 8.861], [3.821, 8.252, 10.964], [11.039, 10.572, 3.432], [1.425, 9.092, 1.736], [6.826, 3.532, 1.838], [1.608, 9.673, 10.299], [11.112, 8.066, 11.233], [4.383, 5.712, 10.251], [9.909, 3.232, 6.98], [8.355, 3.664, 8.971], [1.672, 3.822, 9.494], [1.648, 2.546, 0.788], [5.866, 3.632, 10.23], [4.333, 2.263, 8.046], [3.092, 2.215, 5.826], [8.875, 5.918, 0.759], [6.333, 6.705, 1.24], [2.29, 4.806, 3.216], [8.889, 8.003, 8.897], [0.065, 10.797, 0.765], [8.399, 10.279, 9.855], [11.007, 5.751, 9.121], [5.931, 5.367, 5.498], [9.933, 8.32, 2.589], [9.392, 1.264, 8.882], [8.764, 9.617, 4.636], [5.213, 10.619, 11.32], [8.6, 10.637, 7.258], [7.244, 6.673, 3.706], [11.078, 3.578, 2.351], [7.711, 8.281, 11.078], [1.63, 6.876, 5.713], [7.393, 7.299, 6.378], [10.711, 6.96, 6.71]], "P": [[0.101, 7.047, 5.387], [4.218, 2.835, 6.692], [7.827, 8.849, 9.62]], "Si": [[0.903, 5.142, 9.943], [7.347, 6.157, 5.239], [5.488, 0.602, 3.696], [0.221, 3.329, 0.815], [7.595, 6.711, 0.238], [1.6, 1.371, 6.155], [0.793, 10.617, 2.265], [10.088, 9.271, 3.862], [9.29, 10.974, 8.627], [2.805, 7.839, 6.36], [5.802, 5.129, 9.707], [3.493, 5.32, 2.332], [6.066, 0.437, 0.699], [5.385, 2.943, 1.919], [3.315, 6.743, 10.911], [0.679, 9.333, 0.219], [4.959, 5.576, 6.743], [5.949, 7.008, 2.791], [3.544, 10.431, 5.568], [7.009, 2.053, 5.622], [8.853, 2.516, 7.943]]}}, "run_times": ["melt and quench on the learned potential PET-MAD-S 1.6 (with VASP's single points, to correct its pressure), 6 runs (101 to 102 atoms): 3,888 to 6,560 s each on 4 vCPUs (AMD EPYC, Intel Xeon).", "r²SCAN+rVV10 relaxation in VASP, 6 runs (101 to 102 atoms): 327 to 7,518 s each on 16 vCPUs (AMD EPYC, Intel Xeon).", "r²SCAN response to a field in VASP, 4 runs (101 to 102 atoms): 1,160 to 4,040 s each on 16 vCPUs (AMD EPYC, Intel Xeon).", "r²SCAN response to a field in VASP (again, by damped steps, as the Born charges had missed their sum rule), 2 runs (101 to 102 atoms): 2,449 to 3,713 s each on 16 vCPUs (AMD EPYC).", "r²SCAN+rVV10 force constants in VASP, 4 runs (101 to 102 atoms): 761 to 1,357 s each on 16 vCPUs (AMD EPYC).", "r²SCAN+rVV10 elastic constants in VASP, 6 runs (101 to 102 atoms): 1,051 to 1,710 s each on 16 vCPUs (AMD EPYC, Intel Xeon).", "HSE06 levels in VASP, 4 runs (101 to 102 atoms): 239 to 357 s each on 16 vCPUs (AMD EPYC).", "r²SCAN optical spectrum in VASP, 4 runs (101 to 102 atoms): 997 to 1,243 s each on 16 vCPUs (AMD EPYC)."]}